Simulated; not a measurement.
{"formula": "Sc3CoSb2", "space_group": "Pnma", "property": "altermagnetism and spin splitting", "method": {"name": "r²SCAN", "program": "The DFT code and BoltzTraP2 26.3.1", "known_error": "Its classing of a given order agreed with a second analysis for all 137 antiferromagnets in our tests, and r²SCAN overstated the largest splitting by 40% in the one metal that we set against photoemission (Yang et al., arXiv:2405.12575)."}, "notes": ["The remaining notes are on the crystal's structure and ground state.", "r²SCAN puts the magnetic metals Cr, Fe and Co too low in energy beside many of their compounds, so one that has been made can seem unstable, most of all where that element is among its competing phases."], "caution": "Some of these results are doubtful; see the notes after them.", "structure": {"cell": {"a": 11.217, "b": 4.118, "c": 11.06}, "sites": [["Sc", "4c", 0.0606, 0.25, 0.1257], ["Sc", "4c", 0.2392, 0.25, 0.7885], ["Sc", "4c", 0.382, 0.25, 0.0465], ["Co", "4c", 0.1279, 0.25, 0.3519], ["Sb", "4c", 0.3093, 0.25, 0.4913], ["Sb", "4c", 0.4981, 0.25, 0.8068]], "relaxed_in": "r²SCAN", "starting_structure": "a calculated one from the Alexandria database"}, "values": {"is_altermagnet": true, "largest_spin_moment_within_a_sphere_μB": 0.72, "wave_type": "d", "mean_splitting_in_the_top_1_eV_of_filled_states_eV": 0.017, "mean_splitting_in_the_bottom_1_eV_of_empty_states_eV": 0.021, "largest_splitting_in_those_filled_states_eV": 0.172, "largest_spin_polarisation_of_a_current_percent": 7, "is_clearly_below_other_sorts_of_order": false, "best_other_order_less_best_altermagnet_meV_per_magnetic_atom": 1.5}, "ground_state": {"method": "r²SCAN", "program": "dft", "energy_above_hull_meV_per_atom": 55, "magnetic_order": "antiferromagnetic"}, "notes_on_the_results": {"notes": ["In the calculated order, spins are parallel out to 4.82 Å, and opposed in all of the Co–Co pairs at 6.04 Å and in all at 6.51 Å. The real crystal's pattern can be another.", "It is an altermagnet, of d-wave type. No translation or inversion takes one spin's atoms to the other's, but a twofold screw rotation does. So the two spins' bands are split, with a sign that changes across two surfaces through Γ. Of the orders that were searched, the best that isn't an altermagnet lies within 4 meV per Co of it, which is too close to rank. That compares the best order of each sort on the structure and k-points of the search's rougher runs, and so leaves out what each gains by relaxing. An order that alternates from cell to cell is no altermagnet. For each of the 7 distinct ways to double the cell, the one that is most like this order was also run, with no atom moved from this order's own relaxed structure. The lowest of those, which alternates across the (101) planes, lies within 4 meV per Co of it, which is too close to rank. The energy that is given for the best other order counts the lowest of the doubled cells too.", "The splittings leave out spin–orbit coupling, and are between each band and the same band of the other spin at its k-point. A mean splitting is over a mesh of 251 k-points that is skewed to keep off the planes where symmetry allows no splitting. The largest splitting found in the top 1 eV of the filled states is 0.17 eV, between −0.15 and +0.02 eV from the Fermi level, at a point near k = (0.2, 0.25, 0.2). Bands are paired in order of energy, which understates a splitting where they cross. By BoltzTraP2, at 300 K and with one relaxation time for both spins, a current is polarised by up to 7%, one way roughly along [1 0 1] and the other way roughly along [1 0 −1]. Here k is in the reciprocal axes of the conventional cell.", "The remaining notes are on the crystal's structure and ground state.", "DFT often gives a metal weak moments that the real one lacks, so this one's may not be real."]}, "run_times": {"this_property": ["r²SCAN single point with band energies (24 atoms, 192 k-points, bands at 125 k-points, spin-polarised): 6.3 min on 16 vCPUs (Intel Xeon).", "BoltzTraP2, band interpolation and Boltzmann transport for one spin (24 atoms, 13 bands, 117 irreducible k-points): 3 s on 16 vCPUs (AMD EPYC).", "r²SCAN single point, 12 runs (spin-polarised): from 1.9 min to 8.5 min (both of those: 48 atoms, 48 k-points) on 16 vCPUs, summing to 49 min.", "Together these used 15 vCPU-hours."]}}